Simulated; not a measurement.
{"material": "amorphous As₂₁Te₆₄Se₁₅", "family": "selector and phase-change alloys", "design": {"base": "Te", "second": "Se", "second_percent": 15, "third": "As", "third_percent": 21, "fourth": null, "fourth_percent": 0}, "nominal_atomic_percent": {"As": 21.0, "Se": 15.0, "Te": 64.0}, "method": "One cell of this glass. A learned potential (a NEP) made a melt of about 100 atoms at 1400 K. The DFT code then cooled it on r²SCAN+rVV10's own forces, from 1200 to 300 K at 14 K/ps under 0.3 GPa, at Γ, with large-core PAW datasets, a cutoff of 300 eV, a smearing of 0.15 eV, steps of 10 fs and a loose convergence of the electrons. It then relaxed the atoms and the volume at 0 K, with its usual datasets. One cell's values scatter about the glass's. The load was chosen to bring six trial glasses near their measured densities when a learned potential cooled them. So fast a quench leaves more disorder than a real glass has, and the composition may really crystallise or unmix. The DFT code calculated the cells in r²SCAN+rVV10 at Γ, without spin. A cell counts as relaxed if no force is over 0.15 eV/Å. A learned potential proposes how the ions follow a strain or a field, and directions in which it slides are pinned. That can leave one cell's modulus a fifth too high. The moduli are Voigt's averages, an upper bound. Neighbours are counted within 0.4 Å of the sum of their covalent radii but not across four-membered rings, and their means are over the atoms. The mean bond length averages each kind of bond's median. The formation energy is from the elements' crystals, in the same build and at the same cutoff but on their own k-meshes, with no correction. The electrons' responses are plain r²SCAN's. ε∞ and the Born charges are by perturbation theory, on a shifted 2×2×2 mesh. The spectrum is the DFT code's, of independent electrons on a 2×2×2 mesh, with the empty bands raised by HSE06's shift. Tauc's line is fitted where α is 100,000 to 400,000 per cm. The index is at 1550 nm, from that spectrum alone. The index leaves out the defects' absorption, below the Tauc gap or under 0.25 eV in r²SCAN. From that cut up to the foot of the range of Tauc's fit, or to 0.2 eV above the cut if that is higher, ε₂ is capped by a curve of Tauc's form, (1 − cut/E)², which is scaled to meet the spectrum there, so that ε₂ falls to zero with no step. That shape is a choice. The cut, and the share of ε₂ that the cap keeps, are the whole glass's. A nearly gapless cell's index can be a fifth from the others'. In plain r²SCAN this cell's gap is 0.88 eV at Γ, but 0.68 eV on the spectrum's mesh, so a gap at Γ overstates its band gap.", "check_against_measurements": "None of these values has been checked against measurements.", "atoms_in_the_cell": {"As": 20, "Se": 15, "Te": 62}, "density_g_per_cm3": 5.226, "youngs_modulus_gpa": null, "mean_coordination": 2.227, "mean_bond_length_angstrom": 2.644, "formation_energy_ev_per_atom": 0.087, "static_dielectric_constant": 17.581, "refractive_index": 3.608, "tauc_gap_ev": 0.995, "bulk_modulus_gpa": null, "shear_modulus_gpa": null, "electronic_dielectric_constant": 12.285, "hse06_gap_between_levels_at_gamma_ev": 1.236, "failures": [], "structure_relaxed_by_dft": {"cubic_cell_side_angstrom": 14.987, "positions_angstrom": {"As": [[4.173, 3.036, 10.391], [4.35, 11.234, 11.907], [13.824, 7.762, 1.946], [9.021, 6.63, 13.053], [3.724, 4.219, 5.767], [4.367, 12.285, 5.119], [1.547, 13.237, 10.093], [0.41, 0.57, 2.417], [7.721, 7.631, 14.979], [1.077, 8.299, 2.869], [2.355, 8.139, 13.942], [0.661, 5.711, 6.992], [2.712, 0.503, 13.088], [11.146, 7.666, 4.543], [5.236, 6.323, 12.171], [2.07, 0.346, 4.205], [13.575, 2.351, 5.247], [5.095, 1.07, 13.545], [1.776, 5.971, 0.053], [13.69, 9.16, 8.289]], "Se": [[8.514, 12.164, 5.436], [2.339, 6.341, 2.311], [14.36, 6.107, 0.264], [5.375, 14.407, 5.691], [11.656, 2.297, 3.725], [11.807, 13.651, 6.681], [12.226, 10.795, 9.417], [6.631, 4.495, 12.89], [8.298, 2.471, 0.461], [1.404, 0.433, 9.076], [11.795, 7.777, 7.652], [5.448, 7.789, 14.071], [2.663, 6.403, 5.689], [3.879, 13.344, 10.776], [10.1, 7.771, 2.365]], "Te": [[7.828, 9.372, 7.543], [14.889, 3.107, 2.63], [12.537, 1.761, 7.788], [13.01, 13.135, 8.924], [1.055, 10.151, 10.825], [11.459, 7.003, 13.881], [9.666, 1.948, 5.308], [10.748, 13.778, 3.22], [1.811, 9.794, 6.298], [14.162, 10.468, 14.669], [3.636, 9.306, 10.246], [9.016, 8.597, 11.346], [11.469, 14.646, 0.751], [11.73, 6.06, 9.548], [1.519, 6.292, 9.503], [11.487, 10.488, 13.839], [5.555, 0.099, 0.97], [3.847, 1.108, 8.497], [13.625, 4.032, 9.05], [2.334, 13.168, 14.256], [5.003, 12.639, 14.881], [7.873, 11.004, 1.999], [4.657, 5.106, 8.876], [8.176, 10.118, 14.376], [7.364, 4.482, 8.456], [9.23, 13.93, 14.29], [5.448, 8.214, 6.616], [5.396, 9.815, 2.442], [10.399, 4.081, 6.929], [6.864, 11.618, 11.206], [7.402, 0.626, 10.127], [10.018, 3.571, 11.701], [2.081, 9.803, 0.96], [13.303, 6.204, 4.06], [10.049, 1.048, 10.589], [14.113, 2.14, 14.427], [3.807, 3.233, 3.285], [6.734, 7.429, 10.22], [14.112, 10.276, 5.956], [7.464, 14.16, 4.18], [14.06, 11.678, 2.35], [14.482, 14.836, 4.983], [6.58, 11.706, 8.48], [11.467, 11.101, 2.944], [2.692, 12.993, 3.228], [4.633, 3.564, 14.247], [1.708, 3.881, 10.806], [14.682, 13.5, 12.089], [1.479, 3.243, 6.812], [2.76, 12.194, 7.191], [7.929, 4.449, 2.177], [6.99, 1.868, 7.646], [10.694, 5.546, 1.137], [9.196, 6.211, 5.619], [10.565, 2.819, 14.323], [14.056, 1.187, 11.829], [0.104, 8.187, 12.574], [9.379, 13.131, 7.607], [10.776, 12.743, 12.339], [6.483, 2.71, 3.837], [6.041, 7.644, 3.998], [1.841, 1.956, 0.155]]}}, "notes_on_the_results": {"why_null": "Values of youngs_modulus_gpa, bulk_modulus_gpa and shear_modulus_gpa that aren't known to be sound are left out."}, "run_times": ["melt and quench on a learned NEP in LAMMPS, and an anneal on PET-MAD-S 1.6, of which only 4 hot melts are used here, 6 runs (97 to 103 atoms): 651 to 1,236 s each on 4 vCPUs (AMD EPYC, Intel Xeon).", "r²SCAN+rVV10 dynamics in the DFT code, for one of a quench's four stages, 16 runs (97 to 103 atoms): 176 to 287 s each on one H100.", "r²SCAN+rVV10 relaxation, 4 runs (97 to 103 atoms): 123 to 252 s each on 8 vCPUs (AMD EPYC).", "r²SCAN optical spectrum and HSE06 levels in the DFT code, 4 runs (97 to 103 atoms): 189 to 399 s each on 16 vCPUs (AMD EPYC, Intel Xeon).", "r²SCAN+rVV10 elastic constants in the DFT code, with the ions' moves proposed by the learned potential PET-MAD-S 1.6, 4 runs (97 to 103 atoms): 236 to 632 s each on 16 vCPUs (AMD EPYC, Intel Xeon).", "r²SCAN response to a field in the DFT code, 3 runs (97 to 103 atoms): 24 to 35 s each on one H100.", "r²SCAN+rVV10 force constants in the DFT code, along moves proposed by the learned potential PET-MAD-S 1.6, 3 runs (97 to 103 atoms): 147 to 160 s each on 16 vCPUs (AMD EPYC, Intel Xeon)."]}